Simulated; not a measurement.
{"formula": "Rb2SrP4O12", "space_group": "I-4", "property": "electric field gradients and quadrupole couplings", "method": {"name": "r²SCAN", "program": "dft", "known_error": "In our tests on 74 crystals, 83 quadrupole couplings of various elements lay typically 10% from the measured ones, and within 25% four times in five, though small ones can be far off."}, "notes": ["The gradients are for atoms at rest. Vzz is the tensor's principal value of largest size. A coupling is the size of eQVzz/h, for the isotope's tabulated quadrupole moment Q (Stone, IAEA, INDC(NDS)-0833, 2021). A site's number counts its element's sites in the structure's order.", "The remaining notes are on the crystal's structure and ground state.", "The gap in r²SCAN is typically 20 to 30% too narrow, by our tests."], "structure": {"cell": {"a": 7.609, "c": 10.291}, "sites": [["Rb", "4e", 0, 0, 0.1731], ["Sr", "2c", 0, 0.5, 0.25], ["P", "8g", 0.1583, 0.2128, 0.5302], ["O", "8g", 0.048, 0.8099, 0.5662], ["O", "8g", 0.1252, 0.6864, 0.0471], ["O", "8g", 0.1851, 0.7471, 0.3447]], "relaxed_in": "r²SCAN", "starting_structure": "a calculated one from the Materials Project"}, "values": {"sites": {"Rb": {"Vzz_1e21_V_per_m2": -5.08, "asymmetry": 0.28, "Vzz_axis": "at right angles to c", "isotope": "87Rb", "quadrupole_coupling_size_MHz": 16.4, "highest_NQR_line_MHz": 8.31}, "Sr": {"Vzz_1e21_V_per_m2": -1.1, "asymmetry": 0.0, "isotope": "87Sr", "quadrupole_coupling_size_MHz": 8.11, "highest_NQR_line_MHz": 1.35}, "P": {"Vzz_1e21_V_per_m2": -8.24, "asymmetry": 0.59}, "O1": {"Vzz_1e21_V_per_m2": 12.7, "asymmetry": 0.45, "isotope": "17O", "quadrupole_coupling_size_MHz": 7.89, "highest_NQR_line_MHz": 2.28}, "O2": {"Vzz_1e21_V_per_m2": 7.78, "asymmetry": 0.13, "isotope": "17O", "quadrupole_coupling_size_MHz": 4.81, "highest_NQR_line_MHz": 1.44}, "O3": {"Vzz_1e21_V_per_m2": 8.07, "asymmetry": 0.08, "isotope": "17O", "quadrupole_coupling_size_MHz": 5.0, "highest_NQR_line_MHz": 1.5}}}, "ground_state": {"method": "r²SCAN", "program": "dft", "energy_above_hull_meV_per_atom": 0, "magnetic_order": "none"}, "run_times": {"this_property": ["r²SCAN single point with electric field gradients (19 atoms, 5×5×5 k-mesh): 18 s on 4 vCPUs (Intel Xeon)."]}}